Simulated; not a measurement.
{"formula": "Tl2CS3", "space_group": "C2/c", "property": "band gap", "method": {"name": "HSE06, without phonons or spin–orbit coupling, but for the values that name the coupling", "program": "dft", "known_error": "In our tests on 150 semiconductors to which it gave 1 to 4 eV, HSE06 missed the measured gap by 0.3 eV on average, and was up to about 1 eV too narrow in ionic ones."}, "notes": ["HSE06's band edges were sought on its k-mesh, at points where the ground state's bands lie at or near their edges, and where its own levels pointed to a narrower gap. So a place that symmetry doesn't fix is usually taken from those bands, and is only rough.", "The change that spin–orbit coupling makes to the gap is from HSE06 made self-consistent with it.", "In our tests on 16 gaps under 4 eV, HSE06 with the coupling was 0.2 eV narrower than measured on average, and it can be 1 eV narrower in an ionic crystal.", "Coordinates of k are in the reciprocal axes of the conventional cell."], "caution": "The crystal's structure or ground state is in some doubt; see the notes after the results.", "values": {"band_gap_eV": 2.14, "gap_type": "indirect", "valence_top_at": "near k = (0.19, 0.44, 0.21)", "conduction_bottom_at": "near k = (0.48, 0.27, −0.53)", "least_direct_gap_eV": 2.42, "least_direct_gap_at": "near k = (0.33, 0.2, −0.33)", "band_gap_with_spin_orbit_eV": 2.07, "least_direct_gap_with_spin_orbit_eV": 2.37}, "structure": {"cell": {"a": 11.363, "b": 6.228, "c": 9.117, "beta": 118.25}, "sites": [["Tl", "8f", 0.1614, 0.3239, 0.1299], ["C", "4e", 0, 0.9544, 0.25], ["S", "4e", 0, 0.6782, 0.25], ["S", "8f", 0.1127, 0.0936, 0.4212]], "relaxed_in": "r²SCAN+rVV10", "starting_structure": "a calculated one from the Materials Project"}, "ground_state": {"method": "r²SCAN+rVV10", "program": "dft", "energy_above_hull_meV_per_atom": 90, "band_gap_eV": 1.67, "band_gap_with_spin_orbit_eV": 1.61, "magnetic_order": "none"}, "notes_on_the_results": {"notes": ["The remaining notes are on the crystal's structure and ground state.", "The crystal's relaxation moved far from the starting structure."]}, "run_times": {"this_property": ["HSE06 single point with band energies, 2 runs (12 atoms): 25 s (45 k-points, bands at 9 k-points) and 28 s (15 k-points, bands at 3 k-points) on 16 vCPUs.", "HSE06+SOC single point with band energies (12 atoms, 15 k-points, bands at 3 k-points): 76 s on 16 vCPUs (AMD EPYC).", "Together these used 34 vCPU-minutes."]}}